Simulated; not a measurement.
{"formula": "VS2", "space_group": "P-3m1", "property": "phonon-limited electrical resistivity", "method": {"name": "An attempt at harmonic phonons and their coupling to the electrons by linear response in r²SCAN, without spin–orbit coupling", "program": "dft", "known_error": "In our tests, several metals that have been made had an imaginary phonon in PBEsol, and of the 48 that didn't, three had one in r²SCAN."}, "notes": ["The run wasn't on the structure given, but on the one to which it relaxes again in r²SCAN without dispersion forces or moments.", "The remaining notes are on the crystal's structure and ground state.", "A real form can lie above another if it is made at high pressure or temperature. DFT can also misrank two forms, as r²SCAN puts rutile above anatase, and hcp Co above bcc.", "r²SCAN+rVV10 can give a metal moments that are too large, or that the real one lacks, and can choose the wrong order."], "caution": "The crystal's structure or ground state is in some doubt; see the notes after the results.", "structure": {"cell": {"a": 3.257, "c": 5.747}, "sites": [["V", "1a", 0, 0, 0], ["S", "2d", "1/3", "2/3", 0.2472]], "relaxed_in": "r²SCAN+rVV10", "starting_structure": "a calculated one from the Materials Project"}, "values": {"resistivity_300K_microohm_cm": null}, "ground_state": {"method": "r²SCAN+rVV10", "program": "dft", "energy_above_hull_meV_per_atom": 27, "magnetic_order": "ferromagnetic", "kind_of_order_is_decided_in_this_method": false}, "notes_on_the_results": {"notes": ["No value is given. The ground state has moments, which a run in PBEsol didn't keep, and this calculation is of the crystal without them.", "In r²SCAN it has an imaginary harmonic phonon, of 5.9i meV at q = (0.17, 0.17, 0) in the reciprocal axes of the cell that is given. The crystal may distort, or be held by its atoms' own motion, or the functional may be wrong. In that phonon, V has 93% of the atoms' mean square displacement. That displacement is 97% in the plane of a and b. Of the mean square motion between V and its nearest neighbours (S), 26% is along the bonds and the rest across them. The run stops at the first phonon past about 2.5i meV, so any that it hadn't reached may be more strongly imaginary.", "The remaining notes are on the crystal's structure and ground state.", "Another structure of this formula, one from the Materials Project in space group P6_3/mmc, lies 13 meV per atom below the crystal.", "The magnetic order is undecided, since the lowest states are too close to rank with confidence.", "The V ions lie on a symmetry axis and, by a rough count from the net moment, may have their d level partly filled, and no run started from a Jahn–Teller distortion that alternates from ion to ion. So r²SCAN+rVV10 could have missed a gap that needs such a distortion, or an order of the orbitals or charges.", "The ground state's bands, in r²SCAN+rVV10, touch or overlap only slightly, and that functional can close a real gap."]}, "run_times": {"this_property": ["r²SCAN single point (3 atoms, 196 k-points): 4 s on 4 vCPUs (AMD EPYC).", "r²SCAN relaxation (3 atoms, 972 k-points, 8 steps): 13 s on 4 vCPUs (AMD EPYC).", "r²SCAN relaxation (3 atoms, 4,356 k-points, 2 steps): 6 s on 16 vCPUs (AMD EPYC).", "r²SCAN DFPT electron–phonon coupling with its ground state, Boltzmann resistivity and Eliashberg equations, stopped early after an imaginary phonon (3 atoms, 972 k-points, 36-point q-mesh): 7.6 min on 16 vCPUs (AMD EPYC).", "Together these used 2.1 vCPU-hours."]}}